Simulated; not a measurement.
{"formula": "K2In2Te3", "space_group": "C2/m", "property": "electric field gradients and quadrupole couplings", "method": {"name": "r²SCAN+rVV10", "program": "dft", "known_error": "In our tests on 74 crystals, 83 quadrupole couplings of various elements lay typically 10% from the measured ones, and within 25% four times in five, though small ones can be far off."}, "notes": ["The gradients are for atoms at rest. Vzz is the tensor's principal value of largest size. A coupling is the size of eQVzz/h, for the isotope's tabulated quadrupole moment Q (Stone, IAEA, INDC(NDS)-0833, 2021). A site's number counts its element's sites in the structure's order.", "Spin–orbit coupling is left out, which can move the gradients at and beside In and Te. In our tests it moved some heavy elements' by next to nothing, and Bi's in Bi₂Se₃ by over half.", "The remaining notes are on the crystal's structure and ground state.", "The gap in r²SCAN+rVV10 is typically 20 to 30% too narrow, by our tests."], "structure": {"cell": {"a": 7.885, "b": 13.646, "c": 10.042, "beta": 105.11}, "sites": [["K", "2a", 0, 0, 0], ["K", "2d", 0, 0.5, 0.5], ["K", "4g", 0, 0.3356, 0], ["In", "8j", 0.0472, 0.1671, 0.6427], ["Te", "4i", 0.2511, 0, 0.7571], ["Te", "8j", 0.2462, 0.1672, 0.2408]], "relaxed_in": "r²SCAN+rVV10", "starting_structure": "a calculated one, made by putting other elements into a structure from the Materials Project or the Crystallography Open Database and relaxing it with the learned potential PET-OMat"}, "values": {"sites": {"K1": {"Vzz_1e21_V_per_m2": -0.99, "asymmetry": 0.29, "isotope": "39K", "quadrupole_coupling_size_MHz": 1.44, "highest_NQR_line_MHz": 0.729}, "K2": {"Vzz_1e21_V_per_m2": -1.16, "asymmetry": 0.07, "isotope": "39K", "quadrupole_coupling_size_MHz": 1.69, "highest_NQR_line_MHz": 0.848}, "K3": {"Vzz_1e21_V_per_m2": -0.66, "asymmetry": 0.64, "isotope": "39K", "quadrupole_coupling_size_MHz": 0.955, "highest_NQR_line_MHz": 0.509}, "In": {"Vzz_1e21_V_per_m2": -11.1, "asymmetry": 0.01, "Vzz_axis": "towards a neighbouring In", "isotope": "115In", "quadrupole_coupling_size_MHz": 208, "highest_NQR_line_MHz": 34.6}, "Te1": {"Vzz_1e21_V_per_m2": -30.7, "asymmetry": 0.69}, "Te2": {"Vzz_1e21_V_per_m2": -30.9, "asymmetry": 0.68}}}, "ground_state": {"method": "r²SCAN+rVV10", "program": "dft", "energy_above_hull_meV_per_atom": 0, "magnetic_order": "none"}, "notes_on_the_results": {"notes": ["By Löwdin's projections, In's p orbital along the axis of Vzz holds 0.73 electrons, and the two across it 0.54 each on average. These counts move charge from anions to cations, so they compare only between sites with like neighbours, and to about 0.03 electron. In our tests an imbalance of under 0.2 electron followed the gradient poorly."]}, "run_times": {"this_property": ["r²SCAN+rVV10 single point with electric field gradients (14 atoms, 96 k-points): 16 s on 16 vCPUs (AMD EPYC).", "r²SCAN+rVV10 single point (14 atoms, 96 k-points): 14 s on 16 vCPUs (AMD EPYC).", "Together these used 8.0 vCPU-minutes."]}}